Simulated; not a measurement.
{"material": "amorphous Ti₀.₇Si₀.₃O₁.₂₂N₀.₅₂ on Ge", "family": "amorphous insulators on silicon, germanium and other cubic channels", "design": {"channel": "Ge", "host": "Ti", "guest": "Si", "share": 0.3, "nitrogen": 0.3}, "what": "one periodic stack of amorphous Ti₀.₇Si₀.₃O₁.₂₂N₀.₅₂ and Ge(001), with two interfaces", "formula": "Ti35Ge88N30O71Si15", "method": "A stack is periodic, with two abrupt interfaces on Ge(001), and has no native oxide, interlayer, hydrogen or fixed charge. The insulator has just enough extra anions to take the electrons of the faces' cut bonds. The insulator was melted and quenched between the faces by the learned potential PET-MAD, with every mass set to 25 u, under restraints that keep the channel whole, its back bonds free of anions, the anions apart and the film unpolarised. Then r²SCAN relaxed it for up to about eight steps at one k-point, with the channel's inner planes held, and lined up the two sides by the potentials at their atoms. The insulator's edges are medians over 6 cells of the glass alone, which PET-MAD quenched and r²SCAN relaxed. They are from PBE0 with 1/ε∞ of exact exchange, in one snapshot of PET-MAD's zero-point and 300 K vibrations. The channel's edges are HSE06's at r²SCAN's lattice, with the valence edge raised as spin–orbit coupling raises r²SCAN's. The code is our DFT code, but for the channel's lattice and spin–orbit shift and the glass's ε∞, which are VASP's.", "check_against_measurements": {"summary": "This method failed its check, against internal photoemission from one group on 12 channels and photoemission from seven groups on silicon. Between channels, a change in the insulator's conduction edge over the channel's valence edge was 0.68 eV off (root mean square), where 0.5 was allowed and predicting no change gives 0.70. A change of insulator was 0.69 eV off for electrons, against 0.64, and 0.87 for holes, against 0.92. Without silica, both were about twice as far off as predicting no change. Against internal photoemission, the conduction edges of insulators other than silica lay 0.5 eV too low on silicon, on average, and 0.5 eV too high on germanium. Barriers for holes were 0.7 eV too high on average, and Al₂O₃'s and HfO₂'s on silicon 0.9 to 2.3 eV too high. Nine of the alloy channels weren't compared, SiGe among them. The channel's gap, which the barrier for electrons subtracts, is unchecked, as are the density, the permittivity and the bonds.", "properties": {}}, "caveats": ["The potential feels no long-range field, and it sets where the ions near the interface end up, and so the interface's dipole. Melting eight pairs again in r²SCAN moved their mean barriers by up to 0.7 eV, and the standard errors leave that out.", "A stack has a gap if r²SCAN gives it over 0.3 eV at its one k-point. The others are averaged in, and the mean is unsound if they are the majority.", "By our own rule, a cell is partly crystallised if its cations' strongest Bragg peak is over half a perfect crystal's. Glassy ones have 0.15 to 0.4 of it, and some lie between.", "The hybrid's gaps of these glasses can miss those of real films by about 2 eV either way. Silica's is 9.9 eV against a measured 8.9 (Afanas'ev and Stesmans, 2000)."], "this_stack": {"electron_barrier_ev": 0.864, "hole_barrier_ev": 2.429, "r2scan_gap_at_one_k_point_ev": 0.576}, "mean_of_all_stacks": {"electron_barrier_ev": 1.209, "hole_barrier_ev": 2.083, "percent_with_a_gap": 90.0}, "partly_crystallised": false, "strongest_bragg_peak_of_the_cations": 0.223, "mean_atom_of_the_channel_faces": {"bonds_to_insulator_anions": 2.0, "bonds_to_insulator_cations": 0.188, "bonds_along_the_face": 0.0, "share_with_under_four_bonds": 0.0}, "largest_force_left_ev_angstrom": 0.068, "quench_ps": 13.8, "structure_from_learned_potential": {"lattice_angstrom": [[11.361, 0.0, 0.0], [0.0, 11.361, 0.0], [0.0, 0.0, 31.617]], "sites_fractional": [["Ge", 0.9992, 0.993, 0.4376], ["Ge", 0.2757, 0.278, 0.4477], ["Ge", 0.992, 0.4874, 0.4553], ["Ge", 0.2454, 0.7792, 0.4409], ["Ge", 0.4434, 0.9876, 0.4537], ["Ge", 0.7923, 0.2681, 0.4662], ["Ge", 0.4789, 0.4872, 0.4482], ["Ge", 0.763, 0.7801, 0.4503], ["Ge", 0.1248, 0.3808, 0.406], ["Ge", 0.3813, 0.1375, 0.4026], ["Ge", 0.1174, 0.8734, 0.3915], ["Ge", 0.3724, 0.6319, 0.4043], ["Ge", 0.6349, 0.3679, 0.4134], ["Ge", 0.8737, 0.1428, 0.4069], ["Ge", 0.6068, 0.8845, 0.4101], ["Ge", 0.8732, 0.6251, 0.4093], ["Ge", 0.003, 0.2546, 0.36], ["Ge", 0.2551, 0.0077, 0.3577], ["Ge", 0.9885, 0.739, 0.3571], ["Ge", 0.249, 0.5042, 0.3602], ["Ge", 0.5118, 0.257, 0.3607], ["Ge", 0.7453, 0.0056, 0.3635], ["Ge", 0.502, 0.7522, 0.3604], ["Ge", 0.7488, 0.4978, 0.3639], ["Ge", 0.125, 0.125, 0.3144], ["Ge", 0.375, 0.375, 0.3144], ["Ge", 0.125, 0.625, 0.3144], ["Ge", 0.375, 0.875, 0.3144], ["Ge", 0.625, 0.125, 0.3144], ["Ge", 0.875, 0.375, 0.3144], ["Ge", 0.625, 0.625, 0.3144], ["Ge", 0.875, 0.875, 0.3144], ["Ge", 0.0, 0.0, 0.2695], ["Ge", 0.25, 0.25, 0.2695], ["Ge", 0.0, 0.5, 0.2695], ["Ge", 0.25, 0.75, 0.2695], ["Ge", 0.5, 0.0, 0.2695], ["Ge", 0.75, 0.25, 0.2695], ["Ge", 0.5, 0.5, 0.2695], ["Ge", 0.75, 0.75, 0.2695], ["Ge", 0.125, 0.375, 0.2246], ["Ge", 0.375, 0.125, 0.2246], ["Ge", 0.125, 0.875, 0.2246], ["Ge", 0.375, 0.625, 0.2246], ["Ge", 0.625, 0.375, 0.2246], ["Ge", 0.875, 0.125, 0.2246], ["Ge", 0.625, 0.875, 0.2246], ["Ge", 0.875, 0.625, 0.2246], ["Ge", 0.0, 0.25, 0.1797], ["Ge", 0.25, 0.0, 0.1797], ["Ge", 0.0, 0.75, 0.1797], ["Ge", 0.25, 0.5, 0.1797], ["Ge", 0.5, 0.25, 0.1797], ["Ge", 0.75, 0.0, 0.1797], ["Ge", 0.5, 0.75, 0.1797], ["Ge", 0.75, 0.5, 0.1797], ["Ge", 0.125, 0.125, 0.1347], ["Ge", 0.375, 0.375, 0.1347], ["Ge", 0.125, 0.625, 0.1347], ["Ge", 0.375, 0.875, 0.1347], ["Ge", 0.625, 0.125, 0.1347], ["Ge", 0.875, 0.375, 0.1347], ["Ge", 0.625, 0.625, 0.1347], ["Ge", 0.875, 0.875, 0.1347], ["Ge", 0.0091, 0.9976, 0.0898], ["Ge", 0.2489, 0.25, 0.0912], ["Ge", 0.006, 0.4938, 0.0871], ["Ge", 0.2557, 0.7433, 0.0878], ["Ge", 0.5085, 0.995, 0.0897], ["Ge", 0.7597, 0.2428, 0.0871], ["Ge", 0.5011, 0.5016, 0.0879], ["Ge", 0.7513, 0.746, 0.0887], ["Ge", 0.136, 0.367, 0.0399], ["Ge", 0.3735, 0.1194, 0.0513], ["Ge", 0.1355, 0.8738, 0.0454], ["Ge", 0.3841, 0.6286, 0.0378], ["Ge", 0.6259, 0.3694, 0.0461], ["Ge", 0.9056, 0.1267, 0.0403], ["Ge", 0.6321, 0.8723, 0.0414], ["Ge", 0.8832, 0.6252, 0.0448], ["Ge", 0.0837, 0.1967, 0.9899], ["Ge", 0.2806, 0.9823, 0.0018], ["Ge", 0.991, 0.772, 0.0015], ["Ge", 0.2713, 0.4839, 0.9937], ["Ge", 0.4743, 0.2592, 0.0062], ["Ge", 0.7894, 0.9801, 0.0026], ["Ge", 0.4862, 0.7814, 0.9898], ["Ge", 0.7546, 0.4932, 0.0043], ["Ti", 0.6376, 0.3888, 0.6916], ["Ti", 0.1765, 0.2667, 0.5553], ["O", 0.0549, 0.9802, 0.6221], ["Si", 0.8609, 0.4193, 0.9203], ["N", 0.3265, 0.5654, 0.6378], ["O", 0.9595, 0.7601, 0.5501], ["O", 0.5225, 0.5261, 0.7867], ["O", 0.2131, 0.7485, 0.7555], ["Ti", 0.2343, 0.0232, 0.5042], ["Ti", 0.9054, 0.8786, 0.5186], ["Ti", 0.7112, 0.2958, 0.8645], ["O", 0.5073, 0.9304, 0.6848], ["N", 0.5774, 0.0226, 0.8992], ["O", 0.6565, 0.2447, 0.9153], ["O", 0.378, 0.3613, 0.9776], ["O", 0.1955, 0.7238, 0.4891], ["N", 0.1417, 0.6474, 0.5759], ["N", 0.4151, 0.011, 0.5114], ["Si", 0.0212, 0.2797, 0.6478], ["Ti", 0.2404, 0.742, 0.545], ["Ti", 0.0331, 0.2615, 0.8825], ["O", 0.2956, 0.8019, 0.6811], ["Ti", 0.4114, 0.2775, 0.7336], ["Ti", 0.3959, 0.2554, 0.8383], ["N", 0.9754, 0.8158, 0.7995], ["N", 0.8029, 0.213, 0.52], ["Ti", 0.8822, 0.3345, 0.5601], ["Si", 0.6801, 0.5127, 0.5943], ["O", 0.0128, 0.3585, 0.7745], ["Ti", 0.4963, 0.4849, 0.8437], ["Si", 0.5534, 0.6272, 0.752], ["Si", 0.7696, 0.184, 0.6344], ["O", 0.583, 0.2839, 0.7464], ["Ti", 0.3722, 0.4753, 0.5883], ["Ti", 0.9901, 0.2107, 0.75], ["N", 0.1962, 0.0891, 0.9698], ["O", 0.3618, 0.6229, 0.5427], ["O", 0.2212, 0.1993, 0.4921], ["Ti", 0.3999, 0.9131, 0.6404], ["O", 0.3421, 0.4422, 0.8517], ["O", 0.9353, 0.5069, 0.8364], ["Ti", 0.3586, 0.9422, 0.8171], ["Si", 0.0508, 0.4513, 0.8124], ["O", 0.0202, 0.4177, 0.662], ["O", 0.1082, 0.3689, 0.8494], ["Si", 0.9445, 0.7896, 0.8542], ["Ti", 0.6043, 0.028, 0.8386], ["O", 0.8842, 0.8899, 0.4539], ["O", 0.9656, 0.9235, 0.8704], ["N", 0.225, 0.4268, 0.5583], ["O", 0.6094, 0.0355, 0.7473], ["O", 0.9746, 0.4915, 0.5729], ["O", 0.9199, 0.5744, 0.7088], ["O", 0.3199, 0.9909, 0.8927], ["Si", 0.0421, 0.5432, 0.6834], ["O", 0.743, 0.4116, 0.5662], ["O", 0.7391, 0.0629, 0.959], ["N", 0.4792, 0.8627, 0.8484], ["Ti", 0.6055, 0.5964, 0.9185], ["O", 0.4782, 0.4215, 0.7002], ["O", 0.1885, 0.905, 0.5416], ["O", 0.8149, 0.6149, 0.7776], ["O", 0.5433, 0.5692, 0.4898], ["N", 0.8092, 0.7242, 0.8535], ["O", 0.7491, 0.4862, 0.8953], ["Ti", 0.1234, 0.734, 0.8022], ["Ti", 0.3452, 0.4112, 0.9116], ["N", 0.071, 0.7057, 0.96], ["Ti", 0.5313, 0.9299, 0.542], ["O", 0.5335, 0.7701, 0.5299], ["O", 0.8242, 0.3909, 0.9691], ["O", 0.5092, 0.9323, 0.5977], ["N", 0.3895, 0.8992, 0.9699], ["O", 0.6617, 0.5757, 0.7185], ["Si", 0.625, 0.1207, 0.9369], ["N", 0.5381, 0.3276, 0.8462], ["O", 0.6981, 0.145, 0.5923], ["O", 0.5338, 0.7548, 0.9336], ["O", 0.0306, 0.2829, 0.5402], ["O", 0.1243, 0.5659, 0.7988], ["N", 0.2889, 0.9314, 0.453], ["Ti", 0.7512, 0.0472, 0.7191], ["N", 0.4902, 0.4951, 0.911], ["O", 0.0752, 0.5266, 0.4997], ["N", 0.2348, 0.5128, 0.9381], ["O", 0.7709, 0.787, 0.506], ["O", 0.0477, 0.0932, 0.7822], ["O", 0.52, 0.1488, 0.9701], ["Si", 0.335, 0.7774, 0.7306], ["N", 0.5432, 0.5444, 0.5763], ["N", 0.8938, 0.2563, 0.618], ["N", 0.6249, 0.7427, 0.7769], ["O", 0.0496, 0.649, 0.6481], ["Si", 0.4794, 0.9956, 0.7288], ["N", 0.1465, 0.2489, 0.6199], ["O", 0.1036, 0.1135, 0.8681], ["O", 0.6553, 0.0193, 0.5219], ["O", 0.8129, 0.9078, 0.7342], ["Ti", 0.218, 0.6972, 0.6345], ["O", 0.7777, 0.4, 0.7305], ["Ti", 0.8999, 0.9536, 0.6181], ["O", 0.9758, 0.5003, 0.9217], ["O", 0.8801, 0.3967, 0.479], ["N", 0.3246, 0.2428, 0.8939], ["Ti", 0.9347, 0.6669, 0.5966], ["O", 0.0493, 0.9936, 0.4907], ["O", 0.059, 0.7052, 0.8671], ["Ti", 0.0641, 0.9826, 0.8268], ["Ti", 0.095, 0.6091, 0.9189], ["Si", 0.5046, 0.6313, 0.5346], ["Si", 0.7528, 0.0942, 0.5473], ["O", 0.1734, 0.5467, 0.7048], ["Ti", 0.6187, 0.7757, 0.8336], ["Ti", 0.797, 0.8136, 0.7812], ["O", 0.2342, 0.1066, 0.56], ["O", 0.2933, 0.3182, 0.6931], ["Ti", 0.3359, 0.5186, 0.694], ["N", 0.7139, 0.9158, 0.8202], ["N", 0.858, 0.9888, 0.5607], ["Ti", 0.1987, 0.9849, 0.5972], ["O", 0.3422, 0.2931, 0.7829], ["O", 0.6842, 0.2373, 0.6711], ["N", 0.2826, 0.8211, 0.6032], ["O", 0.667, 0.4593, 0.6429], ["N", 0.8762, 0.2971, 0.8882], ["N", 0.8267, 0.1664, 0.7493], ["Ti", 0.7926, 0.5668, 0.8371], ["O", 0.0221, 0.2075, 0.6932], ["O", 0.3861, 0.3235, 0.609], ["Ti", 0.293, 0.2241, 0.6428], ["O", 0.4426, 0.0911, 0.8212], ["N", 0.4207, 0.6508, 0.7261], ["O", 0.8065, 0.0539, 0.6581], ["O", 0.4127, 0.1221, 0.7211], ["O", 0.8845, 0.8731, 0.9799], ["O", 0.7436, 0.3932, 0.8145], ["O", 0.0867, 0.2573, 0.9366], ["O", 0.8863, 0.803, 0.6277], ["O", 0.61, 0.6165, 0.8558], ["Ti", 0.4558, 0.9113, 0.909], ["Si", 0.1053, 0.5162, 0.5503], ["Ti", 0.2308, 0.1172, 0.9094], ["N", 0.1987, 0.8919, 0.8234], ["Ti", 0.7183, 0.2769, 0.7746], ["O", 0.6672, 0.5852, 0.9722], ["O", 0.3771, 0.3827, 0.4701], ["N", 0.393, 0.9003, 0.7578], ["Si", 0.8001, 0.5429, 0.7341], ["N", 0.3109, 0.0484, 0.6378], ["O", 0.7011, 0.1697, 0.8268], ["O", 0.782, 0.6158, 0.5974]]}, "structure_after_r2scan": {"lattice_angstrom": [[11.361, 0.0, 0.0], [0.0, 11.361, 0.0], [0.0, 0.0, 31.617]], "sites_fractional": [["Ge", 0.9983, 0.9878, 0.4395], ["Ge", 0.277, 0.2823, 0.448], ["Ge", 0.9863, 0.4833, 0.4542], ["Ge", 0.2521, 0.7793, 0.4411], ["Ge", 0.4518, 0.9912, 0.4528], ["Ge", 0.7882, 0.2632, 0.4652], ["Ge", 0.4796, 0.4924, 0.4464], ["Ge", 0.7643, 0.7785, 0.4452], ["Ge", 0.123, 0.3792, 0.4064], ["Ge", 0.3785, 0.1368, 0.4029], ["Ge", 0.1166, 0.8688, 0.3939], ["Ge", 0.3735, 0.634, 0.4031], ["Ge", 0.633, 0.3687, 0.4134], ["Ge", 0.8736, 0.1352, 0.4074], ["Ge", 0.6117, 0.8885, 0.4078], ["Ge", 0.8767, 0.6242, 0.4079], ["Ge", 0.0019, 0.2521, 0.36], ["Ge", 0.2521, 0.0055, 0.3585], ["Ge", 0.9905, 0.7403, 0.3563], ["Ge", 0.2483, 0.5038, 0.3599], ["Ge", 0.5093, 0.2563, 0.3603], ["Ge", 0.7471, 0.006, 0.3616], ["Ge", 0.5033, 0.7532, 0.3592], ["Ge", 0.7482, 0.4966, 0.3628], ["Ge", 0.125, 0.125, 0.3144], ["Ge", 0.375, 0.375, 0.3144], ["Ge", 0.125, 0.625, 0.3144], ["Ge", 0.375, 0.875, 0.3144], ["Ge", 0.625, 0.125, 0.3144], ["Ge", 0.875, 0.375, 0.3144], ["Ge", 0.625, 0.625, 0.3144], ["Ge", 0.875, 0.875, 0.3144], ["Ge", 0.0, 0.0, 0.2695], ["Ge", 0.25, 0.25, 0.2695], ["Ge", 0.0, 0.5, 0.2695], ["Ge", 0.25, 0.75, 0.2695], ["Ge", 0.5, 0.0, 0.2695], ["Ge", 0.75, 0.25, 0.2695], ["Ge", 0.5, 0.5, 0.2695], ["Ge", 0.75, 0.75, 0.2695], ["Ge", 0.125, 0.375, 0.2246], ["Ge", 0.375, 0.125, 0.2246], ["Ge", 0.125, 0.875, 0.2246], ["Ge", 0.375, 0.625, 0.2246], ["Ge", 0.625, 0.375, 0.2246], ["Ge", 0.875, 0.125, 0.2246], ["Ge", 0.625, 0.875, 0.2246], ["Ge", 0.875, 0.625, 0.2246], ["Ge", 0.0, 0.25, 0.1797], ["Ge", 0.25, 0.0, 0.1797], ["Ge", 0.0, 0.75, 0.1797], ["Ge", 0.25, 0.5, 0.1797], ["Ge", 0.5, 0.25, 0.1797], ["Ge", 0.75, 0.0, 0.1797], ["Ge", 0.5, 0.75, 0.1797], ["Ge", 0.75, 0.5, 0.1797], ["Ge", 0.125, 0.125, 0.1347], ["Ge", 0.375, 0.375, 0.1347], ["Ge", 0.125, 0.625, 0.1347], ["Ge", 0.375, 0.875, 0.1347], ["Ge", 0.625, 0.125, 0.1347], ["Ge", 0.875, 0.375, 0.1347], ["Ge", 0.625, 0.625, 0.1347], ["Ge", 0.875, 0.875, 0.1347], ["Ge", 0.0065, 0.9989, 0.0902], ["Ge", 0.2475, 0.2505, 0.0919], ["Ge", 0.0028, 0.4946, 0.0877], ["Ge", 0.2536, 0.7432, 0.0885], ["Ge", 0.5074, 0.9955, 0.0902], ["Ge", 0.7576, 0.244, 0.0875], ["Ge", 0.4991, 0.5017, 0.0884], ["Ge", 0.7492, 0.746, 0.0889], ["Ge", 0.1307, 0.3651, 0.0408], ["Ge", 0.3688, 0.1171, 0.0522], ["Ge", 0.1287, 0.8709, 0.0464], ["Ge", 0.3782, 0.6251, 0.0379], ["Ge", 0.6198, 0.3667, 0.0462], ["Ge", 0.8973, 0.1232, 0.0402], ["Ge", 0.6266, 0.8705, 0.0413], ["Ge", 0.8771, 0.6222, 0.0443], ["Ge", 0.0737, 0.1969, 0.9921], ["Ge", 0.2703, 0.983, 0.0039], ["Ge", 0.9852, 0.7684, 0.0022], ["Ge", 0.2644, 0.4787, 0.9947], ["Ge", 0.4676, 0.2555, 0.007], ["Ge", 0.7831, 0.976, 0.0027], ["Ge", 0.4755, 0.7809, 0.9919], ["Ge", 0.7451, 0.4914, 0.0047], ["Ti", 0.6231, 0.3857, 0.691], ["Ti", 0.1709, 0.2689, 0.5541], ["O", 0.0555, 0.9717, 0.6258], ["Si", 0.847, 0.4163, 0.9208], ["N", 0.3089, 0.5646, 0.6388], ["O", 0.9171, 0.7475, 0.5473], ["O", 0.508, 0.5188, 0.7873], ["O", 0.1998, 0.7427, 0.7561], ["Ti", 0.2403, 0.0316, 0.5034], ["Ti", 0.8339, 0.8622, 0.5236], ["Ti", 0.6983, 0.2895, 0.8651], ["O", 0.494, 0.9165, 0.6839], ["N", 0.5618, 0.0147, 0.901], ["O", 0.6441, 0.236, 0.9153], ["O", 0.3692, 0.3552, 0.9777], ["O", 0.1945, 0.7198, 0.4877], ["N", 0.1171, 0.6565, 0.5735], ["N", 0.4349, 0.0313, 0.5096], ["Si", 0.0113, 0.2738, 0.6481], ["Ti", 0.2266, 0.7436, 0.5437], ["Ti", 0.0204, 0.2564, 0.8845], ["O", 0.2785, 0.794, 0.681], ["Ti", 0.3993, 0.2676, 0.7333], ["Ti", 0.3798, 0.2533, 0.8391], ["N", 0.9654, 0.8095, 0.8006], ["N", 0.7952, 0.2086, 0.5195], ["Ti", 0.8732, 0.3323, 0.5613], ["Si", 0.6664, 0.5103, 0.5943], ["O", 0.9989, 0.3532, 0.7762], ["Ti", 0.4826, 0.4785, 0.8443], ["Si", 0.5391, 0.6202, 0.7524], ["Si", 0.7582, 0.1796, 0.6343], ["O", 0.57, 0.2759, 0.7463], ["Ti", 0.3571, 0.4761, 0.589], ["Ti", 0.9779, 0.2061, 0.7509], ["N", 0.1834, 0.0885, 0.9717], ["O", 0.3439, 0.6153, 0.5443], ["O", 0.2372, 0.2164, 0.4965], ["Ti", 0.3905, 0.908, 0.6383], ["O", 0.3301, 0.4292, 0.8522], ["O", 0.9222, 0.502, 0.8371], ["Ti", 0.3465, 0.9345, 0.8161], ["Si", 0.0387, 0.4459, 0.8139], ["O", 0.0098, 0.4128, 0.6606], ["O", 0.0959, 0.3637, 0.8511], ["Si", 0.9309, 0.7827, 0.855], ["Ti", 0.5888, 0.0249, 0.8409], ["O", 0.8872, 0.8889, 0.4664], ["O", 0.9489, 0.9174, 0.8709], ["N", 0.2076, 0.4306, 0.561], ["O", 0.5998, 0.0246, 0.7446], ["O", 0.9597, 0.4883, 0.5724], ["O", 0.9062, 0.5671, 0.7079], ["O", 0.3046, 0.9828, 0.895], ["Si", 0.0308, 0.5364, 0.6835], ["O", 0.732, 0.4066, 0.5678], ["O", 0.7316, 0.0552, 0.9582], ["N", 0.4633, 0.8553, 0.8495], ["Ti", 0.5914, 0.5917, 0.9194], ["O", 0.4638, 0.4143, 0.7001], ["O", 0.1841, 0.9095, 0.5385], ["O", 0.8024, 0.6079, 0.7775], ["O", 0.5309, 0.5731, 0.4903], ["N", 0.7943, 0.7193, 0.8526], ["O", 0.7346, 0.4803, 0.8955], ["Ti", 0.112, 0.7293, 0.8031], ["Ti", 0.3327, 0.4019, 0.9134], ["N", 0.0663, 0.7023, 0.9606], ["Ti", 0.5272, 0.9302, 0.5411], ["O", 0.4995, 0.7729, 0.5302], ["O", 0.811, 0.3866, 0.9694], ["O", 0.4999, 0.938, 0.5962], ["N", 0.3787, 0.8989, 0.9718], ["O", 0.6479, 0.569, 0.7191], ["Si", 0.6149, 0.1126, 0.9378], ["N", 0.5247, 0.3211, 0.8461], ["O", 0.6899, 0.1385, 0.5915], ["O", 0.5166, 0.7488, 0.9354], ["O", 0.0226, 0.2811, 0.541], ["O", 0.1137, 0.56, 0.8008], ["N", 0.3071, 0.9218, 0.4577], ["Ti", 0.7445, 0.0388, 0.72], ["N", 0.4762, 0.4895, 0.9117], ["O", 0.064, 0.5261, 0.4993], ["N", 0.2217, 0.5035, 0.9391], ["O", 0.7253, 0.7603, 0.4988], ["O", 0.0343, 0.0892, 0.7838], ["O", 0.5137, 0.1421, 0.9722], ["Si", 0.3212, 0.7702, 0.7304], ["N", 0.5303, 0.5461, 0.5764], ["N", 0.8837, 0.2509, 0.618], ["N", 0.6116, 0.7342, 0.7781], ["O", 0.0416, 0.643, 0.6487], ["Si", 0.4686, 0.9857, 0.7273], ["N", 0.1359, 0.2395, 0.6202], ["O", 0.0893, 0.1074, 0.8703], ["O", 0.6815, 0.9845, 0.5245], ["O", 0.8071, 0.9008, 0.7359], ["Ti", 0.2048, 0.6997, 0.635], ["O", 0.7643, 0.3942, 0.7306], ["Ti", 0.9001, 0.9525, 0.621], ["O", 0.9597, 0.5007, 0.9227], ["O", 0.8728, 0.3938, 0.4765], ["N", 0.3105, 0.2341, 0.8951], ["Ti", 0.9198, 0.6648, 0.5968], ["O", 0.0913, 0.0427, 0.4783], ["O", 0.045, 0.6999, 0.8686], ["Ti", 0.0491, 0.9775, 0.828], ["Ti", 0.0841, 0.6037, 0.92], ["Si", 0.486, 0.6307, 0.5347], ["Si", 0.7576, 0.0893, 0.5488], ["O", 0.1595, 0.5347, 0.7069], ["Ti", 0.6035, 0.7702, 0.8347], ["Ti", 0.7818, 0.8081, 0.7826], ["O", 0.2335, 0.1081, 0.5599], ["O", 0.2819, 0.3089, 0.6926], ["Ti", 0.3204, 0.5107, 0.6942], ["N", 0.6956, 0.9104, 0.8204], ["N", 0.866, 0.9911, 0.5647], ["Ti", 0.1912, 0.9844, 0.5955], ["O", 0.3288, 0.2815, 0.7827], ["O", 0.6699, 0.2368, 0.6691], ["N", 0.273, 0.8201, 0.602], ["O", 0.6503, 0.4593, 0.6431], ["N", 0.8632, 0.2944, 0.8884], ["N", 0.8145, 0.162, 0.7504], ["Ti", 0.7792, 0.5597, 0.837], ["O", 0.0092, 0.2033, 0.6939], ["O", 0.3715, 0.3224, 0.6078], ["Ti", 0.2828, 0.2196, 0.6418], ["O", 0.4304, 0.0818, 0.8222], ["N", 0.4076, 0.6445, 0.7261], ["O", 0.7982, 0.0525, 0.6593], ["O", 0.4029, 0.1127, 0.7203], ["O", 0.8781, 0.8684, 0.9804], ["O", 0.7303, 0.3884, 0.8149], ["O", 0.0702, 0.2568, 0.9386], ["O", 0.8804, 0.8005, 0.6284], ["O", 0.5946, 0.6112, 0.8571], ["Ti", 0.4398, 0.9034, 0.911], ["Si", 0.0893, 0.5196, 0.5502], ["Ti", 0.2169, 0.1085, 0.9114], ["N", 0.1856, 0.8888, 0.8239], ["Ti", 0.7055, 0.273, 0.7744], ["O", 0.6573, 0.5827, 0.9723], ["O", 0.3749, 0.3919, 0.4675], ["N", 0.3812, 0.893, 0.7573], ["Si", 0.7872, 0.5372, 0.7339], ["N", 0.3035, 0.043, 0.6373], ["O", 0.6866, 0.1628, 0.828], ["O", 0.7677, 0.6131, 0.5989]]}, "definitions": "The barrier for holes is the channel's valence edge less the insulator's, and that for electrons is the insulator's conduction edge less the channel's. By our own rule, the glass's valence edge passes over one filled level for every 20 anions, which in oxides usually puts it 0.2 to 0.7 eV under the highest, and with nitrogen can put it further. Its conduction edge passes over up to as many empty levels that are spread over fewer than ten atoms.", "run_times": ["r²SCAN and HSE06 on the channel's crystal in our DFT code (8 atoms): 44 s on 16 vCPUs (Intel Xeon).", "melt, quench and vibrations of the glass with PET-MAD, 6 runs (110 atoms): 1,357 to 1,511 s each on 4 vCPUs (Intel Xeon).", "r²SCAN relaxation of the glass in our DFT code, 6 runs (110 atoms): 198 to 431 s each on 16 vCPUs (AMD EPYC, Intel Xeon).", "levels of the glass in our DFT code, once with HSE06 and twice with dielectric-dependent PBE0, 6 runs (110 atoms): 346 to 658 s each on 16 vCPUs (AMD EPYC, Intel Xeon).", "melt and quench of the insulator on the channel with PET-MAD, 10 runs (239 atoms): 668 to 1,342 s each on 16 vCPUs (AMD EPYC, Intel Xeon).", "r²SCAN relaxation of the stack in our DFT code, 10 runs (239 atoms): 258 to 755 s each on 16 vCPUs (AMD EPYC, Intel Xeon)."]}